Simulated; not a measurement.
{"material": "P6/mmm TaB₂(10-12) on P6₃/mmc AuSn(10-11)", "family": "joints between two conductors", "design": {"substrate": "AuSn", "film": "TaB2", "fit": 1}, "method": "One abrupt interface between two stoichiometric slabs in vacuum, at 0 K, with the film strained to the substrate. Indices are on the axes of each space group's standard setting. Each crystal was relaxed beforehand in r²SCAN+rVV10 in VASP. The learned potential PET-MAD ranked its faces and endings, and with D3 chose the arrangement, and but for magnetic metals and some other magnets set the film's thinning and inner displacements and each slab's far face, which DFT holds as they are. r²SCAN+rVV10 in our DFT code (PAW, 480 eV, dipole correction) relaxed up to 6 Å on each side of the interface, and the same atoms of each slab alone, for up to three pairs of endings. The values are those of the pair with the highest work of separation less the cost of its two cuts, which is the potential's less what the bare slabs gain in DFT. That pair's bare substrate is then looked up in a table, made once beforehand, of the slabs that this library's calculations relaxed for the same cut of that face. The lowest in the same cell and on the same k-mesh is taken, unless one on another mesh, or in a smaller cell that tiles this one, is clearly lower. Any with more paired anions is passed over. The table's slab is run as it stands, in this cell and on this k-mesh, and here it's 0.14 J/m² lower than the search's own. So the work of separation, the substrate's bare levels and the contact potential are that slab's. The bare film is the search's own, and may not be its lowest.", "check_against_measurements": {"summary": "The works were compared with published values for 30 pairs. The 6 pairs of solid elements, whose values rest on estimated surface energies, were 0.27 J/m² off (root mean square), but the 24 of a metal on a carbide, nitride or boride, mostly measured as liquid drops and then raised by 28% (the median by which the solid metals' calculated surface energies exceed their liquids' measured surface tensions), were 1.3 J/m² too high on average, and their differences hardly beat predicting none (1.15 against 1.26 J/m²). The work functions of 41 faces, nearly all of elements, were 0.31 eV off, and 0.11 eV too low on average. Works between other compounds, and the distance, are unchecked. About a fifth of the library was added after this comparison: most of its magnets, ordered alloys and semimetals, every crystal of over 24 atoms, and those with Pr, Nd or a noble gas.", "properties": {"work of separation": {"bar": "missed, with an error in a change of 1.18 J/m², against a bar of 0.45 and 1.44 for predicting no change", "least_change_taken_as_resolved": "1.45 J/m²"}, "contact potential": {"bar": "missed, with an error in a change of 0.41 eV, against a bar of 0.30 and 0.82 for predicting no change", "least_change_taken_as_resolved": "0.45 eV"}}}, "warnings": ["Nothing tests how far the two crystals would react in time, or whether this interface could be grown. Other faces, endings or oxygen contents can give very different values."], "caution": "Some of these results are doubtful; see the notes after them.", "substrate": {"formula": "AuSn", "space_group": "P6_3/mmc", "lattice_lengths_A": [4.334, 4.334, 5.586], "face": "(10-11)", "cells_in_the_ending": 1, "outer_planes_before_relaxing": "Au, AuSn at 1.4 Å, Sn at 1.8 Å", "on_the_relaxed_bare_face": "each element's outermost atom lies at a depth of 0.0 Å for Sn and 1.2 Å for Au", "bare_work_function_eV": 4.4}, "film": {"formula": "TaB2", "space_group": "P6/mmm", "lattice_lengths_A": [3.082, 3.082, 3.31], "face": "(10-12)", "cells_in_the_ending": 1, "outer_planes_before_relaxing": "Ta, B at 0.5 Å, B at 0.9 Å, Ta at 1.4 Å", "on_the_relaxed_bare_face": "each element's outermost atom lies at a depth of 0.0 Å for Ta and 0.3 Å for B", "note": "The lattice lengths are the unstrained crystal's, and the bare levels the strained film's.", "bare_work_function_eV": 4.04}, "fit": "3 cells of TaB₂(10-12) on 2 of AuSn(10-11), with [4-2-2-3] along [2-1-1-3], in 58.3 Å² and 104 atoms; the film is strained by +2.2% and −1.7% in the plane and −0.1% along its normal", "values": {"work_of_separation_J_per_m2": 2.73, "shortest_distance_across_A": 2.16, "contact_potential_eV": -0.36}, "standard_errors": {"work_of_separation_J_per_m2": 0.03, "shortest_distance_across_A": 0.29}, "definitions": {"work_of_separation_J_per_m2": "The energy to part the interface into two relaxed slabs, with the film still strained.", "shortest_distance_across_A": "The shortest distance between an atom of the substrate and one of the film.", "contact_potential_eV": "The film's work function less the substrate's, on the bare faces that join.", "standard_errors": "Rough allowances for tied endings or joined cells, a field in a slab, charge in r²SCAN's bands or a semimetal's gap on the k-mesh. They aren't statistical, and leave out the method's own error."}, "search": ["the learned potential PET-MAD, with D3's dispersion, relaxed 64 placings of 4 pairs of endings, and has a work of separation of 2.91 J/m² for this one, against its own bare slabs", "AuSn ends, before relaxing and in one cell of its face, in Au, AuSn at 1.4 Å, Sn at 1.8 Å", "TaB₂ ends, before relaxing and in one cell of its face, in Ta, B at 0.5 Å, B at 0.9 Å, Ta at 1.4 Å"], "other_endings": ["with AuSn ending in AuSn, Sn at 0.5 Å, Au at 1.8 Å, the search's own cells rank 0.21 J/m² behind in the same DFT, and that pair was taken no further", "with AuSn ending in AuSn, Sn at 0.5 Å, Au at 1.8 Å and TaB₂ ending in B, B at 0.5 Å, Ta at 0.9 Å, B at 1.4 Å, the search's own cells rank 1.02 J/m² behind in the same DFT, and that pair was taken no further", "another pair of endings ties with the first, in this ranking or in the potential's alone, so its values could have come first"], "bonding": "shortest distance across 2.16 Å (B–Au, the film's atom first); contacts within 1.17 times their covalent radii and 0.7 Å of both atoms' shortest: B–Au 3.4 per nm² at 2.16–2.17 Å, B–Sn 1.7 per nm² at 2.44 Å, Ta–Au 5.1 per nm² at 2.73–2.98 Å, Ta–Sn 6.9 per nm² at 2.91–3.15 Å", "structure": {"cell_A": [[2.167, 6.73, 0.0], [-8.669, 0.0, 0.0], [0.0, 0.0, 35.84]], "symbols": "Sn Au Sn Au Sn Au Sn Au Sn Au Sn Au Sn Au Sn Au Sn Au Sn Au Sn Au Sn Au Sn Au Sn Au Sn Au Sn Au B B Ta B B Ta B B Ta B B Ta B B Ta B B Ta B B Ta B B Ta B B Ta B B Ta B B Ta B B Ta B B Ta B B Ta B B Ta B B Ta B B Ta B B Ta B B Ta B B Ta B B Ta B B Ta B B Ta B B Ta", "substrate_atoms": 32, "positions_from_the_learned_potential_A": [[-2.16, 1.29, 6.61], [-4.33, 3.18, 6.91], [-2.16, 4.81, 6.98], [-4.33, 0.57, 8.33], [-4.33, 3.06, 9.71], [-2.17, 4.9, 9.89], [-6.5, 0.04, 10.1], [-2.17, 2.54, 11.48], [-2.2, 5.17, 12.7], [-2.13, 0.15, 12.96], [-4.33, 2.02, 13.05], [-4.37, 4.52, 14.48], [-2.18, 0.46, 15.71], [-4.65, 2.01, 15.65], [-2.42, 4.12, 16.34], [-4.1, 0.32, 17.68], [-6.5, 1.29, 6.61], [0.01, 3.18, 6.91], [-6.49, 4.81, 6.98], [0.0, 0.57, 8.33], [0.0, 3.06, 9.71], [-6.5, 4.9, 9.89], [-2.16, 0.04, 10.1], [-6.5, 2.54, 11.48], [-6.58, 5.0, 12.87], [-6.59, 0.24, 13.18], [-0.03, 2.07, 13.4], [-0.19, 4.52, 14.66], [-6.68, 0.03, 16.24], [-0.17, 2.09, 16.4], [-6.39, 3.21, 17.27], [0.25, 5.02, 17.53], [-6.7, 2.3, 29.23], [0.34, 2.85, 28.98], [-6.75, 4.46, 28.41], [-5.06, 6.21, 28.18], [-0.16, 0.07, 27.73], [-7.21, 1.75, 27.05], [-5.54, 3.48, 26.63], [-7.16, 4.03, 26.16], [-5.52, 5.73, 25.73], [0.44, 2.93, 25.23], [-1.17, 3.5, 24.77], [-6.02, 2.96, 24.32], [-4.37, 4.67, 23.86], [-5.97, 5.25, 23.39], [0.01, 2.47, 22.91], [-7.01, 4.17, 22.45], [0.05, 4.74, 21.99], [-4.81, 4.2, 21.53], [-7.51, 1.41, 21.04], [-4.79, 6.46, 20.59], [-7.48, 3.68, 20.16], [-5.86, 5.37, 19.6], [1.23, 5.99, 19.21], [-8.0, 0.86, 18.81], [-4.53, 0.05, 29.23], [-6.16, 0.61, 28.98], [-4.58, 2.22, 28.41], [-2.9, 3.97, 28.18], [-4.49, 4.56, 27.73], [-2.88, 6.24, 27.05], [-3.37, 1.23, 26.63], [-5.0, 1.78, 26.16], [-3.36, 3.49, 25.73], [-6.06, 0.69, 25.23], [-7.67, 1.26, 24.77], [-3.85, 0.72, 24.32], [-2.21, 2.43, 23.85], [-3.8, 3.01, 23.39], [-6.49, 0.23, 22.9], [-4.85, 1.93, 22.44], [-6.46, 2.5, 21.99], [-2.64, 1.96, 21.53], [-3.18, 5.89, 21.04], [-2.62, 4.21, 20.58], [-5.32, 1.44, 20.16], [-3.7, 3.1, 19.56], [-5.29, 3.73, 19.24], [-3.7, 5.33, 18.85], [-0.2, 4.54, 29.23], [-1.83, 5.1, 28.98], [-0.25, 6.7, 28.41], [-0.73, 1.72, 28.18], [-2.32, 2.32, 27.73], [-0.71, 3.99, 27.05], [0.96, 5.72, 26.63], [-0.66, 6.27, 26.16], [-1.19, 1.24, 25.73], [-1.73, 5.18, 25.23], [-3.33, 5.75, 24.77], [0.48, 5.21, 24.32], [-0.04, 0.18, 23.85], [-1.64, 0.77, 23.39], [-2.16, 4.71, 22.9], [-0.51, 6.41, 22.45], [-4.29, 0.26, 21.98], [1.69, 6.45, 21.53], [-1.01, 3.65, 21.05], [-0.45, 1.97, 20.59], [-0.97, 5.92, 20.16], [-1.52, 0.88, 19.59], [-3.09, 1.49, 19.22], [-1.49, 3.09, 18.85]], "relaxed_positions_A": [[-2.16, 1.29, 6.61], [-4.33, 3.18, 6.91], [-2.16, 4.81, 6.98], [-4.33, 0.57, 8.33], [-4.33, 3.06, 9.71], [-2.17, 4.9, 9.89], [-6.5, 0.04, 10.1], [-2.17, 2.54, 11.48], [-2.18, 5.17, 12.73], [-2.14, 0.23, 13.11], [-4.34, 2.05, 13.05], [-4.44, 4.58, 14.48], [-1.85, 0.5, 15.91], [-4.12, 2.08, 15.7], [-2.32, 4.29, 16.28], [-4.13, 0.27, 17.67], [-6.5, 1.29, 6.61], [0.01, 3.18, 6.91], [-6.49, 4.81, 6.98], [0.0, 0.57, 8.33], [0.0, 3.06, 9.71], [-6.5, 4.9, 9.89], [-2.16, 0.04, 10.1], [-6.5, 2.54, 11.48], [-6.56, 5.1, 12.78], [-6.53, 0.26, 13.15], [0.01, 2.08, 13.35], [-0.08, 4.52, 14.61], [-6.5, 0.24, 16.19], [0.16, 2.27, 16.45], [-6.0, 3.76, 16.82], [0.26, 4.96, 17.54], [-6.7, 2.27, 29.2], [0.34, 2.83, 28.95], [-6.75, 4.44, 28.37], [-5.06, 6.18, 28.15], [-0.15, 0.05, 27.69], [-7.21, 1.72, 27.02], [-5.54, 3.45, 26.59], [-7.16, 4.0, 26.13], [-5.52, 5.7, 25.69], [0.44, 2.91, 25.2], [-1.16, 3.48, 24.74], [-6.02, 2.94, 24.29], [-4.38, 4.64, 23.82], [-5.98, 5.22, 23.36], [0.0, 2.44, 22.87], [-7.04, 4.13, 22.41], [0.04, 4.7, 21.94], [-4.83, 4.16, 21.52], [-7.53, 1.37, 20.99], [-4.8, 6.42, 20.54], [-7.51, 3.64, 20.14], [-5.89, 5.32, 19.59], [1.22, 5.97, 19.19], [-8.04, 0.81, 18.76], [-4.53, 0.03, 29.2], [-6.16, 0.59, 28.95], [-4.58, 2.19, 28.37], [-2.89, 3.94, 28.15], [-4.49, 4.53, 27.69], [-2.88, 6.21, 27.02], [-3.37, 1.21, 26.59], [-4.99, 1.76, 26.13], [-3.35, 3.46, 25.69], [-6.06, 0.66, 25.2], [-7.66, 1.23, 24.74], [-3.85, 0.69, 24.29], [-2.21, 2.39, 23.82], [-3.81, 2.97, 23.36], [-6.5, 0.19, 22.88], [-4.87, 1.88, 22.41], [-6.47, 2.46, 21.94], [-2.66, 1.92, 21.51], [-3.2, 5.85, 20.98], [-2.65, 4.18, 20.52], [-5.34, 1.4, 20.16], [-3.74, 3.05, 19.53], [-5.34, 3.67, 19.16], [-3.76, 5.27, 18.78], [-0.2, 4.51, 29.2], [-1.82, 5.07, 28.95], [-0.25, 6.68, 28.37], [-0.73, 1.7, 28.15], [-2.32, 2.29, 27.69], [-0.71, 3.97, 27.02], [0.96, 5.69, 26.59], [-0.66, 6.24, 26.13], [-1.19, 1.22, 25.69], [-1.72, 5.15, 25.2], [-3.33, 5.72, 24.74], [0.49, 5.18, 24.29], [-0.05, 0.15, 23.82], [-1.65, 0.73, 23.36], [-2.16, 4.68, 22.87], [-0.53, 6.37, 22.41], [-4.31, 0.22, 21.94], [1.67, 6.41, 21.52], [-1.03, 3.61, 20.99], [-0.47, 1.93, 20.54], [-0.99, 5.88, 20.14], [-1.54, 0.84, 19.56], [-3.12, 1.46, 19.18], [-1.54, 3.03, 18.78]], "largest_force_eV_per_A": 0.054}, "notes_on_the_results": {"warnings": ["The joined cell has rearranged, moving an atom of Au in AuSn by 2.6 Å, and another search could end elsewhere.", "Alone, the slab of AuSn has rearranged, moving an atom of Sn by 2.8 Å. Its bare levels are that slab's, and the work is measured against it.", "The method joins the film to the table's slab again only where under 0.5 J/m² of work is left, so this joined cell is the search's own, and may not be the lowest. A lower one would have a higher work, and could have another line-up and dipole.", "The comparison with measurements had each search's own bare slabs and joined cell, so it doesn't test a work that is found this way."]}, "run_times": ["structure search with the learned potential PET-MAD and D3 (104 atoms): 198 s on 16 vCPUs (AMD EPYC).", "r²SCAN+rVV10 relaxation of a slab in our DFT code, 7 runs (32 to 104 atoms): 57 to 407 s each on 16 vCPUs (AMD EPYC).", "r²SCAN+rVV10 single point of a slab in our DFT code, 7 runs (32 to 104 atoms): 34 to 218 s each on 16 vCPUs (AMD EPYC).", "r²SCAN+rVV10 single point of the table's slab in our DFT code (32 atoms): 49 s on 16 vCPUs (Intel Xeon)."]}